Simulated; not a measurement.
{"formula": "BeGeP2", "space_group": "I-42d", "property": "point defect", "of": {"defect": "Li on Be's site"}, "method": {"name": "HSE06 supercell at one k-point, with the atoms held where r²SCAN left them after a search in PBEsol, and corrected for its size", "program": "VASP 6.6.1, with our DFT code for the band gap and the permittivities, our DFT code for the step to the valence-band top, and pydefect 0.10.1 for the correction", "known_error": "Only two deep acceptors' levels were checked, which were 0.06 and 0.13 eV deeper than measured. Any check of this hybrid's levels against measurement, here or in the notes, used r²SCAN's step from the supercell's highest filled level to the valence-band top. None was repeated with the hybrid's own step, which is used here. That step is calculated in our DFT code, and is taken to be the same in VASP."}, "notes": ["Charges from +1 to −1 were calculated, in a supercell of 48 atoms whose images lie 9.7 Å apart. There, at one mean-value k-point, away from Γ, VASP relaxed six defect structures with PBEsol, and then, with r²SCAN, the best at each charge that the defect held. A relaxation stops, often at its first step in the second functional, once it is predicted to gain under 4 meV more in the first or 8 meV in the second, and that gain is counted. One that runs out of steps may have up to 50 meV left. The size correction (after Kumagai and Oba) uses a static permittivity of 10.6 to 10.9 by axis.", "Only the nearest neighbours are listed, so longer bonds may be left out.", "The remaining notes are on the crystal's structure and ground state.", "The gap in r²SCAN is typically 20 to 30% too narrow, by our tests."], "caution": "Some of these results are doubtful; see the notes after them.", "values": {"host_band_gap_eV": 1.62, "stable_charges": [0, -1], "transition_levels": [{"charges": "0/-1", "above_valence_band_eV": null, "below_conduction_band_eV": null}]}, "structure": {"cell": {"a": 5.185, "c": 10.399}, "sites": [["Be", "4a", 0, 0, 0], ["Ge", "4b", 0, 0, 0.5], ["P", "8d", 0.2245, 0.25, 0.125]], "relaxed_in": "r²SCAN", "starting_structure": "a calculated one from the Materials Project"}, "ground_state": {"method": "r²SCAN", "program": "our DFT code", "energy_above_hull_meV_per_atom": 0, "magnetic_order": "none"}, "notes_on_the_results": {"notes": ["VASP then ran HSE06 on two of the defect's structures and on the perfect cell, with the atoms held. Those are the states that were stable in r²SCAN or might become so, and the hybrid hasn't tested any other charge. The valence-band top is the perfect cell's highest level, moved by HSE06's own step from its k-point to the true top, and the gap of 1.6 eV is HSE06's by our DFT code. The step from the perfect cell's highest filled level to the valence-band top is 0.63 eV, by two HSE06 runs in our DFT code on r²SCAN's structures: the perfect supercell at its one k-point, and the crystal's own cell on a k-mesh. Having only one k-point shifts that level, usually downwards through the exact exchange, and counting the step from it cancels that error.", "A carrier is widely spread in the hybrid. In so small a cell its exchange with itself and the size correction then make its level too deep, so that isn't settled. In our tests such acceptors came out 0.15 to 0.35 eV deeper than measured.", "As the Fermi level rises through the gap, the defect's charge goes from 0 to −1. (0/−1) isn't settled, and came out 0.07 eV above the valence-band top and 1.55 eV below the conduction-band bottom. No positive state was found to be stable in the gap.", "Counting from the valence-band top, the study from r²SCAN's energies, in the same gap, has (0/−1) shallow, about 0.055 eV from the valence-band top by a hydrogen-like model.", "At a charge of −1, it has 4 P at 2.30 Å, where Be had 4 P at 2.17 Å. At a charge of 0, with one unpaired electron and 41% of the atoms' spin on two P, it has 4 P at 2.30 to 2.37 Å, where Be had 4 P at 2.17 Å.", "At a charge of 0 a carrier has a wide orbital, which in so small a cell gains up to 0.16 eV too much by exchange with itself, so it may be bound that much less."]}, "run_times": {"this_property": ["Our DFT code, r²SCAN single point (8 atoms, 75 k-points): 6 s on 4 vCPUs (AMD EPYC).", "Our DFT code, HSE06 single point with band energies (8 atoms, 147 k-points, bands at 1 k-point): 7.2 min on 16 vCPUs (AMD EPYC).", "Our DFT code, r²SCAN single point with band energies (8 atoms, 147 k-points, bands at 4 k-points): 7 s on 4 vCPUs (AMD EPYC).", "Our DFT code, r²SCAN DFPT Γ-point phonons, permittivity and Born charges with their ground state (8 atoms, 147 k-points, further k-points of its own for the field's response): 70 s on 4 vCPUs (Intel Xeon Platinum 8488C).", "pydefect, finite-size charge corrections, 7 runs: 2 to 3 s each on 4 vCPUs (AMD EPYC), summing to 17 s.", "Our DFT code, HSE06 single point of the perfect supercell for the step to the valence-band top (48 atoms, 1 k-point): 6 s on 16 vCPUs (Intel Xeon).", "Our DFT code, HSE06 single point with band edges for the step to the valence-band top (8 atoms, 180 k-points): 16 s on 16 vCPUs (Intel Xeon).", "Its runs, timed or not, include those on the perfect crystal, and the semilocal search for the defect's structures."]}}